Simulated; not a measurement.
{"formula": "RbPaS3", "space_group": "Pm-3m", "property": "point defect", "of": {"defect": "Zr on Pa's site"}, "method": {"name": "r²SCAN+rVV10 supercell at one k-point, searched from several starting structures in PBEsol, corrected for its size, and set against HSE06's band edges", "program": "VASP 6.6.1, with our DFT code for the band edges and the permittivity, and pydefect 0.10.1 for the correction", "known_error": "Twenty-four acceptors' levels were 0.26 eV from measured ones on average, and mostly too deep; formation energies were 0.5 eV off for Schottky and Frenkel pairs, nearly all in halides, and a like calculation of neutral oxygen vacancies was 0.8 eV off."}, "notes": ["Charges from +1 to −2 were calculated, in a supercell of 50 atoms whose images lie 11.7 Å apart. There, at one mean-value k-point, away from Γ, VASP relaxed eleven defect structures with PBEsol, and then, with r²SCAN+rVV10, the best at each charge that the defect held. A relaxation stops, often at its first step in the second functional, once it is predicted to gain under 4 meV more in the first or 8 meV in the second, and that gain is counted. One that runs out of steps may have up to 50 meV left. The size correction (after Kumagai and Oba) uses a static permittivity of 26.", "Where Zr has a partly filled d or f shell, its levels are less sure, since r²SCAN misplaces such a shell. Much of the conduction-band bottom lies on Pa, whose 5f levels r²SCAN+rVV10 misplaces, so the defect's levels are less sure than usual.", "This Zr has no valence electron left to give once the defect's charge is −1, so at +1 the further holes are on the host's atoms. Only the nearest neighbours are listed, so longer bonds may be left out.", "The remaining notes are on the crystal's structure and ground state.", "Few compounds of Pa have been made, so a missing competing phase is likelier than usual.", "The gap in r²SCAN+rVV10 is typically 20 to 30% too narrow, by our tests.", "With spin–orbit coupling a gap in r²SCAN+rVV10 is usually too narrow, so it needn't be nearer the real one than the gap without."], "caution": "Some of these results are doubtful; see the notes after them.", "structure": {"cell": {"a": 5.238}, "sites": [["Rb", "1a", 0, 0, 0], ["Pa", "1b", 0.5, 0.5, 0.5], ["S", "3c", 0, 0.5, 0.5]], "relaxed_in": "r²SCAN+rVV10", "starting_structure": "a calculated one from the Open Quantum Materials Database"}, "values": {"host_band_gap_eV": 2.12, "stable_charges": [1, -1], "further_charges_may_be_stable": true, "transition_levels": [{"charges": "+1/-1", "above_valence_band_eV": 0.18, "below_conduction_band_eV": 1.94}], "formation_energy_with_fermi_level_at_valence_band_top_eV": {"+1": 0.84, "-1": 1.21}, "formation_energy_with_fermi_level_in_mid_gap_eV": 0.14, "growth_for_these_energies": {"favours_the_defect": "most", "chemical_potentials_from_elements_at_0_K_eV": {"Zr": -5.36, "Pa": -6.29}, "in_equilibrium_with": ["solid ZrS₃ from the Materials Project", "solid Rb₂ZrS₃ from Alexandria"]}}, "ground_state": {"method": "r²SCAN+rVV10", "program": "our DFT code", "energy_above_hull_meV_per_atom": 0, "magnetic_order": "none"}, "notes_on_the_results": {"notes": ["Aligned by the mean electrostatic potential, HSE06's valence-band top lies 0.27 eV below r²SCAN+rVV10's, and its conduction-band bottom 0.33 eV above r²SCAN+rVV10's, whose gap is 1.52 eV with the supercell's settings. These values leave out spin–orbit coupling, which narrows the ground state's gap by 0.28 eV. Unless it is said below, a deep level stays put while those edges move, so its depth changes by that edge's shift.", "The level (+1/−1) takes more than one electron at once (negative U), and there the charge 0 lies 0.17 eV higher by a hydrogen-like estimate.", "At a charge of −1, it has 6 S at 2.56 to 2.60 Å, where Pa had 6 S at 2.62 Å. At a charge of −2, with one unpaired electron and 64% of the atoms' spin on four Pa, it has 6 S at 2.56 to 2.58 Å, where Pa had 6 S at 2.62 Å. At a charge of +1, it has 6 S at 2.45 to 2.63 Å, where Pa had 6 S at 2.62 Å, and lies 0.3 Å off the site, and 2 S atoms have moved 0.8 to 0.9 Å off their sites, and two S have formed a bond of 2.10 Å.", "At a charge of −2 the last electron lies on the host, is repelled by the defect, and is bound by less than the conduction-band bottom moves from r²SCAN to HSE06, so that charge isn't counted. Whether a charge more negative than −1 is stable isn't known, since that turns on an energy that this method can't give.", "These numbers aren't settled, and are only for information. With the Fermi level at the valence-band top, the formation energy came out at 3.10 eV at a charge of −2. Counted from the valence-band top, the runs put the level (−1/−2) at 1.90 eV.", "With the Fermi level less than 0.92 eV below the conduction-band bottom its energy is below zero, so it would form until it had pushed the Fermi level back."]}, "run_times": {"this_property": ["Our DFT code, r²SCAN single point, 2 runs (5 atoms): 4 s (54 k-points) and 6 s (256 k-points) on 4 vCPUs (AMD EPYC).", "Our DFT code, r²SCAN single point with band energies, 3 runs (5 atoms): from 4 s (54 k-points, bands at 9 k-points) to 6 s (128 k-points, bands at 4 k-points) on 4 vCPUs, summing to 16 s.", "Our DFT code, HSE06 single point (5 atoms, 54 k-points): 8 s on 16 vCPUs (Intel Xeon).", "Our DFT code, r²SCAN DFPT Γ-point phonons, permittivity and Born charges with their ground state (5 atoms, 5×5×5 k-mesh, 6×6×6 k-mesh for the field's response in a reduced basis, 10×10×10 k-mesh for the sum of the electric susceptibility): 2.3 min on 4 vCPUs (Intel Xeon).", "pydefect, finite-size charge corrections, 14 runs: 2 to 3 s each on 4 vCPUs (AMD EPYC), summing to 31 s.", "Its runs, timed or not, include those on the perfect crystal, and any on an element, but not those behind its hull of competing phases."]}}